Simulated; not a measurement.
{"formula": "Cs2LiAl3F12", "space_group": "R-3m", "property": "band gap", "method": {"name": "HSE06, without phonons or spin–orbit coupling, but for the values that name the coupling", "program": "dft"}, "notes": ["HSE06's band edges were sought on its k-mesh, at points where the ground state's bands lie at or near their edges, and where its own levels pointed to a narrower gap. So a place that symmetry doesn't fix is usually taken from those bands, and is only rough.", "Coordinates of k are in the reciprocal axes of the conventional cell."], "values": {"band_gap_eV": 9.62, "gap_type": "indirect", "valence_top_at": "near k = (0.21, 0, 1.31)", "conduction_bottom_at": "Γ", "least_direct_gap_eV": 9.72, "least_direct_gap_at": "Γ", "band_gap_with_spin_orbit_eV": 9.62}, "structure": {"cell": {"a": 6.974, "c": 17.488}, "sites": [["Cs", "6c", 0, 0, 0.373], ["Li", "3a", 0, 0, 0], ["Al", "9d", 0.5, 0, 0.5], ["F", "18h", 0.1255, 0.8745, 0.1821], ["F", "18h", 0.1385, 0.8615, 0.9317]], "relaxed_in": "r²SCAN", "starting_structure": "a measured one from the Crystallography Open Database"}, "ground_state": {"method": "r²SCAN", "program": "dft", "energy_above_hull_meV_per_atom": 0, "band_gap_eV": 8.32, "magnetic_order": "none"}, "notes_on_the_results": {"notes": ["Spin–orbit coupling doesn't change the gap in r²SCAN on this structure, and so is taken not to change HSE06's."], "on_the_method": {"known_error": "In our tests on 19 halides to which it gave over 6 eV, HSE06 was 2 eV narrower than the measured gap on average."}}, "run_times": {"this_property": ["HSE06 single point with band energies (18 atoms, 3×3×3 k-mesh, bands at 4 k-points): 18 s on 16 vCPUs (AMD EPYC).", "r²SCAN+SOC single point with band energies (18 atoms, 50 k-points, with a search for the band edges over many further k-points): 15 s on 16 vCPUs (AMD EPYC).", "Together these used 8.8 vCPU-minutes.", "Of these, the runs added for a study of the band edges with spin–orbit coupling (methods run: r²SCAN+SOC) used 4.0 vCPU-minutes.", "A calculation may also rest on runs that weren't added for it."]}}